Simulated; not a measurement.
{"formula": "LiTlOsBr6", "space_group": "P-31c", "property": "magnetic ordering temperature, exchange couplings and magnons", "method": {"name": "r²SCAN+rVV10 fit to collinear orders' energies, with a classical Monte Carlo", "program": "The DFT code and UppASD 6.0.2", "known_error": "On insulators in our tests, it came within a quarter of the measured ordering temperature for 8 of 17, and was mostly too high."}, "notes": ["The couplings are from the energies of collinear orders, with the relaxed crystal held. 9 runs were made, in cells of up to 36 atoms. The k-meshes have 24 to 48 points.", "The Curie–Weiss temperature is much rougher than an ordering temperature, and can have the wrong sign where couplings compete.", "With the same couplings, quantum spins S would have mean-field and Curie–Weiss temperatures (S + 1)/S times as large as these classical ones.", "The values leave out spin–orbit coupling.", "The remaining notes are on the crystal's structure and ground state.", "The ground state's two gaps alone don't show whether spin–orbit coupling has inverted the bands.", "Without a U, the gap in r²SCAN+rVV10 of a compound with moments on an open d shell can be several times too narrow.", "With spin–orbit coupling a gap in r²SCAN+rVV10 is usually too narrow, unless the bands are inverted, so it needn't be nearer the real one than the gap without.", "The magnetic orders were compared without spin–orbit coupling, which is strong on Os, and can change which is lowest.", "r²SCAN+rVV10 can choose the wrong magnetic order, or give one to a crystal that really has none."], "caution": "Some of these results are doubtful; see the notes after them.", "values": {"neel_temperature_K": null}, "structure": {"cell": {"a": 6.758, "c": 13.608}, "sites": [["Li", "2c", "1/3", "2/3", 0.25], ["Tl", "2b", 0, 0, 0], ["Os", "2d", "2/3", "1/3", 0.25], ["Br", "12i", 0.0205, 0.3847, 0.6425]], "relaxed_in": "r²SCAN+rVV10", "starting_structure": "a calculated one from the Alexandria database"}, "ground_state": {"method": "r²SCAN+rVV10", "program": "dft", "energy_above_hull_meV_per_atom": 64, "magnetic_order": "antiferromagnetic"}, "notes_on_the_results": {"notes": ["The fit is too poor for any of the figures below to be given as a value. Such a misfit comes from couplings of more than two spins, from orbitals that are filled differently in different orders, or from longer couplings than could be fitted.", "They are fitted to E = −Σ J e·e over pairs of unit vectors, so a positive J favours parallel spins. There are 2 couplings, out to 7.8 Å, which take in those of longer bonds. Of the couplings, 1 is too small to tell from none, and taken as none. The fit misses the energies by 3.5 meV per spin, where those energies span 14 meV per spin. The spins are Os 2.0 μB, by the orders' net moments.", "The chief couplings in meV, each with the first atom's number of such neighbours and how their spins lie: Os–Os −1.68 (6 at 7.84 Å, opposed).", "All of one atom's couplings add up to: Os +10.1 meV. In such a sum each counts as positive where it favours this order. In the model, parallel spins lie 10 meV per spin above this order, with the structure held.", "In the model this order is stable against every small turn, so no spiral, canting or other order lies lower.", "In a classical Monte Carlo (UppASD) it orders at 28 K, against 39 K in mean field. The Curie–Weiss temperature is −39 K for these classical spins.", "Magnons, by UppASD's linear spin-wave theory without anisotropy: their band is 10 meV wide, and long waves travel at 10 km/s in the fastest direction and 4.2 in the slowest."]}, "run_times": {"this_property": ["r²SCAN+rVV10 single point, 9 runs (spin-polarised): from 7 s (18 atoms, 48 k-points) to 31 s (36 atoms, 48 k-points) on 16 vCPUs, summing to 2.4 min.", "UppASD, classical Heisenberg Monte Carlo temperature scan with the model's ground state and spin waves (2 spins and 6 couplings per cell, supercells of some thousands of spins): 21 s on 16 vCPUs (AMD EPYC).", "Together these used 44 vCPU-minutes."]}}